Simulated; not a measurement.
{"formula": "Mg48Si34O85(OH)62", "space_group": "Pm", "property": "the elastic constants, and the bulk, shear and Young's moduli", "method": {"name": "small strains, starting from the crystal as relaxed in BLYP", "program": "our DFT code", "run_in": "BLYP", "as_run": ["Our DFT code strained the relaxed crystal, in BLYP."], "by_quantity": ["bulk modulus: BLYP, Hill's mean"], "in_general": "The cell is strained slightly along each independent direction, its atoms are relaxed, and the elastic constants are read from the stresses, in the ground state's own method and magnetic order. The moduli are Hill's means for a dense polycrystal at 0 K. They say how a perfect crystal gives at first, and nothing of when it yields or breaks. Our DFT code, VASP or ABINIT gives the forces and stresses, and our own scripts fit the constants to them. Outside our DFT code they also relax the atoms, and they correct VASP's stress for its cutoff."}, "notes": ["Our DFT code strained the relaxed crystal, in BLYP."], "caution": "Some of these results are doubtful; see the notes after them.", "values": {"bulk_modulus_in_GPa": 55, "shear_modulus_in_GPa": 36, "Young's_modulus_in_GPa": 88}, "structure": {"cell": {"a": 7.501, "b": 9.388, "c": 44.162, "beta": 91.24}, "sites": [["Mg", "1a", 0, 0, 0], ["Mg", "1a", -0.003, 0, 0.2493], ["Mg", "1a", 0.0199, 0, 0.1243], ["Mg", "1a", 0.8485, 0, 0.6264], ["Mg", "1a", 0.8534, 0, 0.502], ["Mg", "1a", 0.8796, 0, 0.7504], ["Mg", "1a", 0.9189, 0, 0.3769], ["Mg", "1a", 0.9436, 0, 0.8751], ["Mg", "1b", 0.0156, 0.5, 0.0621], ["Mg", "1b", 0.0143, 0.5, 0.1867], ["Mg", "1b", 0.8464, 0.5, 0.5643], ["Mg", "1b", 0.8587, 0.5, 0.6884], ["Mg", "1b", 0.8716, 0.5, 0.4395], ["Mg", "1b", 0.9089, 0.5, 0.813], ["Mg", "1b", 0.9507, 0.5, 0.3119], ["Mg", "1b", 0.9752, 0.5, 0.9374], ["Mg", "2c", -0.0103, 0.3339, 0.2496], ["Mg", "2c", 0.0034, 0.3347, 1.0003], ["Mg", "2c", 0.0157, 0.1657, 0.0625], ["Mg", "2c", 0.0119, 0.1658, 0.1871], ["Mg", "2c", 0.0188, 0.3343, 0.1248], ["Mg", "2c", 0.8488, 0.3343, 0.626], ["Mg", "2c", 0.8478, 0.1657, 0.5639], ["Mg", "2c", 0.8582, 0.1656, 0.6881], ["Mg", "2c", 0.8559, 0.3342, 0.5016], ["Mg", "2c", 0.8758, 0.3347, 0.7502], ["Mg", "2c", 0.879, 0.1661, 0.4391], ["Mg", "2c", 0.9097, 0.1665, 0.812], ["Mg", "2c", 0.9089, 0.3342, 0.3759], ["Mg", "2c", 0.9439, 0.3349, 0.8752], ["Mg", "2c", 0.9605, 0.1658, 0.3128], ["Mg", "2c", 0.9744, 0.1664, 0.9383], ["H", "1a", 0.1225, 0, 0.5455], ["H", "1a", 0.1281, 0, 0.6674], ["H", "1a", 0.1638, 0, 0.4241], ["H", "1a", 0.1725, 0, 0.7896], ["H", "1a", 0.2183, 0, 0.9146], ["H", "1a", 0.2318, 0, 0.2938], ["H", "1a", 0.2696, 0, 0.0392], ["H", "1a", 0.2738, 0, 0.1658], ["H", "1a", 0.5889, 0, 0.586], ["H", "1a", 0.6065, 0, 0.7119], ["H", "1a", 0.612, 0, 0.4582], ["H", "1a", 0.6674, 0, 0.8358], ["H", "1a", 0.6911, 0, 0.3325], ["H", "1a", 0.7102, 0, 0.9601], ["H", "1a", 0.7349, 0, 0.2042], ["H", "1a", 0.7441, 0, 0.0824], ["H", "1b", 0.1212, 0.5, 0.6064], ["H", "1b", 0.1333, 0.5, 0.4847], ["H", "1b", 0.143, 0.5, 0.7284], ["H", "1b", 0.2029, 0.5, 0.8531], ["H", "1b", 0.1785, 0.5, 0.3563], ["H", "1b", 0.2526, 0.5, 0.9759], ["H", "1b", 0.2565, 0.5, 0.2304], ["H", "1b", 0.2769, 0.5, 0.1024], ["H", "1b", 0.5932, 0.5, 0.6489], ["H", "1b", 0.5935, 0.5, 0.5227], ["H", "1b", 0.6286, 0.5, 0.7749], ["H", "1b", 0.6374, 0.5, 0.3949], ["H", "1b", 0.684, 0.5, 0.8968], ["H", "1b", 0.7052, 0.5, 0.2648], ["H", "1b", 0.7346, 0.5, 0.0214], ["H", "1b", 0.7445, 0.5, 0.1433], ["H", "2c", 0.2207, 0.3253, 0.9152], ["H", "2c", 0.2213, 0.3292, 0.2951], ["H", "2c", 0.2518, 0.1716, 0.9786], ["H", "2c", 0.2706, 0.3259, 0.0419], ["H", "2c", 0.2585, 0.1778, 0.2306], ["H", "2c", 0.2739, 0.3241, 0.1675], ["H", "2c", 0.2772, 0.1751, 0.1047], ["H", "2c", 0.5934, 0.176, 0.5212], ["H", "2c", 0.5886, 0.3247, 0.5838], ["H", "2c", 0.5927, 0.1744, 0.6463], ["H", "2c", 0.6053, 0.3265, 0.709], ["H", "2c", 0.61, 0.3222, 0.4581], ["H", "2c", 0.6293, 0.1711, 0.7723], ["H", "2c", 0.6481, 0.1706, 0.3936], ["H", "2c", 0.6654, 0.3252, 0.8357], ["Si", "2c", 0.2241, 0.1659, 0.6068], ["Si", "2c", 0.2253, 0.3343, 0.5465], ["Si", "2c", 0.231, 0.3341, 0.6672], ["Si", "2c", 0.2356, 0.1654, 0.4865], ["Si", "2c", 0.246, 0.1656, 0.7274], ["Si", "2c", 0.2561, 0.3356, 0.4268], ["Si", "2c", 0.2694, 0.3354, 0.7873], ["Si", "2c", 0.3115, 0.164, 0.8467], ["Si", "2c", 0.3023, 0.1668, 0.3673], ["Si", "2c", 0.5747, 0.164, 0.9028], ["Si", "2c", 0.5671, 0.3332, 0.3216], ["Si", "2c", 0.6125, 0.3354, 0.9623], ["Si", "2c", 0.6126, 0.1644, 0.2621], ["Si", "2c", 0.6312, 0.1655, 0.0221], ["Si", "2c", 0.6323, 0.3346, 0.2025], ["Si", "2c", 0.641, 0.3343, 0.0823], ["Si", "2c", 0.6416, 0.1657, 0.1425], ["O", "1a", -0.0059, 0, 0.5443], ["O", "1a", -0.0004, 0, 0.6673], ["O", "1a", 0.0363, 0, 0.4208], ["O", "1a", 0.0441, 0, 0.7904], ["O", "1a", 0.0891, 0, 0.915], ["O", "1a", 0.1029, 0, 0.294], ["O", "1a", 0.141, 0, 0.0408], ["O", "1a", 0.145, 0, 0.1667], ["O", "1a", 0.3041, 0, 0.6051], ["O", "1a", 0.316, 0, 0.4852], ["O", "1a", 0.3255, 0, 0.725], ["O", "1a", 0.3767, 0, 0.8383], ["O", "1a", 0.371, 0, 0.369], ["O", "1a", 0.5087, 0, 0.9112], ["O", "1a", 0.5312, 0, 0.2628], ["O", "1a", 0.5615, 0, 0.1441], ["O", "1a", 0.5516, 0, 0.0246], ["O", "1a", 0.7176, 0, 0.5847], ["O", "1a", 0.735, 0, 0.7101], ["O", "1a", 0.7409, 0, 0.4583], ["O", "1a", 0.7966, 0, 0.8355], ["O", "1a", 0.8199, 0, 0.3323], ["O", "1a", 0.8387, 0, 0.9597], ["O", "1a", 0.8632, 0, 0.2061], ["O", "1a", 0.8726, 0, 0.0829], ["O", "1b", 0.0051, 0.5, 0.4827], ["O", "1b", 0.0146, 0.5, 0.7288], ["O", "1b", 0.0743, 0.5, 0.8528], ["O", "1b", 0.0497, 0.5, 0.3565], ["O", "1b", 0.124, 0.5, 0.9777], ["O", "1b", 0.1275, 0.5, 0.2303], ["O", "1b", 0.1482, 0.5, 0.1037], ["O", "1b", 0.3054, 0.5, 0.545], ["O", "1b", 0.3107, 0.5, 0.6652], ["O", "1b", 0.3477, 0.5, 0.7834], ["O", "1b", 0.3376, 0.5, 0.4262], ["O", "1b", 0.4983, 0.5, 0.32], ["O", "1b", 0.5341, 0.5, 0.9662], ["O", "1b", 0.5519, 0.5, 0.2039], ["O", "1b", 0.5611, 0.5, 0.0842], ["O", "1b", 0.7218, 0.5, 0.6474], ["O", "1b", 0.7223, 0.5, 0.5218], ["O", "1b", 0.7571, 0.5, 0.7731], ["O", "1b", 0.7663, 0.5, 0.3947], ["O", "1b", 0.8126, 0.5, 0.8974], ["O", "1b", 0.8328, 0.5, 0.2681], ["O", "1b", 0.8631, 0.5, 0.0214], ["O", "1b", 0.873, 0.5, 0.1445], ["O", "1b", 0.9926, 0.5, 0.6058], ["O", "2c", 0.0091, 0.1663, 0.6061], ["O", "2c", 0.0103, 0.3338, 0.5447], ["O", "2c", 0.016, 0.3337, 0.6674], ["O", "2c", 0.0209, 0.1658, 0.4834], ["O", "2c", 0.0313, 0.1663, 0.7287], ["O", "2c", 0.0422, 0.3357, 0.4218], ["O", "2c", 0.0552, 0.3339, 0.7899], ["O", "2c", 0.091, 0.1742, 0.3585], ["O", "2c", 0.0999, 0.1677, 0.8536], ["O", "2c", 0.0919, 0.3305, 0.9155], ["O", "2c", 0.0925, 0.3328, 0.2941], ["O", "2c", 0.1229, 0.1673, 0.9785], ["O", "2c", 0.1297, 0.1695, 0.2304], ["O", "2c", 0.1417, 0.3317, 0.0414], ["O", "2c", 0.1451, 0.3314, 0.1672], ["O", "2c", 0.1483, 0.1685, 0.1043], ["O", "2c", 0.305, 0.2582, 0.578], ["O", "2c", 0.308, 0.2424, 0.6379], ["O", "2c", 0.3104, 0.2408, 0.5183], ["O", "2c", 0.319, 0.2577, 0.698], ["O", "2c", 0.3245, 0.2601, 0.4589], ["O", "2c", 0.3382, 0.2406, 0.758], ["O", "2c", 0.3655, 0.2662, 0.8178], ["O", "2c", 0.3516, 0.2409, 0.4003], ["O", "2c", 0.4445, 0.2197, 0.8746], ["O", "2c", 0.435, 0.2499, 0.3445], ["O", "2c", 0.5181, 0.2668, 0.9315], ["O", "2c", 0.5174, 0.2593, 0.2886], ["O", "2c", 0.5413, 0.2398, 0.9913], ["O", "2c", 0.5439, 0.2396, 0.23], ["O", "2c", 0.5557, 0.2586, 0.0512], ["O", "2c", 0.557, 0.2594, 0.1707], ["O", "2c", 0.561, 0.2414, 0.111], ["O", "2c", 0.7174, 0.3315, 0.5842], ["O", "2c", 0.7216, 0.1683, 0.6468], ["O", "2c", 0.7223, 0.1687, 0.5214], ["O", "2c", 0.7342, 0.3319, 0.7095], ["O", "2c", 0.7387, 0.3305, 0.4582], ["O", "2c", 0.7583, 0.1672, 0.7722], ["O", "2c", 0.7769, 0.1672, 0.3946], ["O", "2c", 0.794, 0.3305, 0.835], ["O", "2c", 0.7869, 0.1677, 0.8966], ["O", "2c", 0.7786, 0.3258, 0.3303], ["O", "2c", 0.8269, 0.3338, 0.9602], ["O", "2c", 0.8266, 0.1643, 0.267], ["O", "2c", 0.8462, 0.1662, 0.0214], ["O", "2c", 0.8471, 0.3342, 0.2055], ["O", "2c", 0.8566, 0.1662, 0.1441], ["O", "2c", 0.8561, 0.3338, 0.0827]], "relaxed_in": "BLYP", "starting_structure": "a measured one from the Crystallography Open Database"}, "notes_on_the_results": {"notes": ["Elastic constants in GPa (atoms relaxed under strains of about 1%, x along a and y in the plane of a and b): C₁₁ = 55.0, C₁₂ = 9.0, C₁₃ = 11.4, C₂₂ = 202, C₂₃ = 62.2, C₃₃ = 183, C₄₄ = 62.8, C₅₅ = 19.2, C₆₆ = 15.5, C₁₅ = 3.0, C₂₅ = −0.9, C₃₅ = −2.5, C₄₆ = −2.6.", "A polycrystal, by Hill's mean: bulk modulus 54.8 GPa, shear modulus 35.6 GPa, Young's modulus 87.9 GPa, Poisson's ratio 0.23. The crystal is so anisotropic that the mean is only a rough guide, since Reuss's and Voigt's bounds put the bulk modulus between 42.4 and 67.2 GPa and the shear modulus between 28.0 and 43.3 GPa."]}, "run_times": {"this_calculation": ["Our DFT code, BLYP relaxation in a fixed cell for the elastic constants, 9 runs (291 atoms, 12 k-points): from 6.9 min (4 steps) to 22 min (7 steps) on 16 vCPUs, summing to 1.9 h."]}}